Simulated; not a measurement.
{"formula": "LuTiSi", "space_group": "P4/nmm", "property": "magnetic ground state among collinear orders", "method": {"name": "r²SCAN", "program": "dft", "known_error": "On metals with no moment on V to Ni or in an f shell in our tests, it told rightly whether a magnet has a net moment or is an antiferromagnet in 4 of 7, gave moments to 7 of 18 that have no magnetic order, and made weak magnets' moments several times too large. Its competing phases and elements may have used one too. Put on one zero, their energies agreed within 0.13 meV per atom in nine of ten, but about one magnetic run in fifty ended in another state."}, "notes": ["The moments are spins alone, and a site's is that within a sphere whose radius is about 0.4 of its atom's shortest bond.", "r²SCAN can give a metal moments that are too large, or that the real one lacks, and can choose the wrong order."], "caution": "Some of these results are doubtful; see the notes after them.", "structure": {"origin_choice": 2, "cell": {"a": 3.96, "c": 7.437}, "sites": [["Lu", "2c", 0.25, 0.25, 0.3481], ["Ti", "2a", 0.75, 0.25, 0], ["Si", "2c", 0.25, 0.25, 0.753]], "relaxed_in": "r²SCAN", "starting_structure": "a calculated one from the Materials Project"}, "values": {"magnetic_order": "ferromagnetic", "kind_of_order_is_decided_in_this_method": true, "net_moment_μB_per_formula_unit": 0.5, "magnetisation_T": 0.1, "site_moments_μB": {"Lu": -0.11, "Ti": 0.65}, "spin_polarisation_at_fermi_level_percent": -33, "list_of_orders": [{"order": "parallel spins", "energy_meV_per_magnetic_atom": 0}, {"order": "spins opposed in none of the Ti–Ti pairs at 2.80 Å, none at 3.96 Å and all at 7.44 Å", "energy_meV_per_magnetic_atom": 14.5}, {"order": "spins opposed in 1/4 of the Ti–Ti pairs at 2.80 Å, half at 3.96 Å and none at 7.44 Å", "energy_meV_per_magnetic_atom": 18.5}, {"order": "spins opposed in half of the Ti–Ti pairs at 2.80 Å, all at 3.96 Å and none at 7.44 Å (0.5 μB on Ti)", "energy_meV_per_magnetic_atom": 28}]}, "ground_state": {"method": "r²SCAN", "program": "dft", "energy_above_hull_meV_per_atom": 0}, "notes_on_the_results": {"notes": ["By their coarse meshes of k-points, the list's energies can be several meV off.", "The polarisation is averaged over about 0.1 eV, and is negative since it favours the minority spin.", "This is the lowest state found from 11 collinear starts. The list's distances and energies, per Ti, are from rougher runs with fewer k-points, on the structure relaxed from parallel spins. With the two compared states relaxed and with the full k-points, the best other state lies 14.3 meV per Ti higher. The list leaves out further states, from +30 up."]}}